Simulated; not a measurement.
{"formula": "EuCo2Al9", "space_group": "P6/mmm", "property": "surface energy and work function", "of": {"face": "(1 1 -2 0)", "termination": "half a plane of Al, with 2 Al at 0.56 Å and EuCo2Al3 at 1.95 Å beneath it as cut"}, "method": {"name": "r²SCAN on a slab", "program": "dft", "known_error": "In our r²SCAN tests on four faces of Fe and Ni, work functions were 0.25 to 1.0 eV too low, and Fe's mean surface energy matched measurement; other magnets' are untested."}, "notes": ["The slab was started in the crystal's magnetic order, and no other was tried at the face.", "The surface stress is rough: in our test on one face of a metal, it went from 0.8 to 1.9 N/m with the mesh and the thickness.", "The moments are sizes, for each element's outermost atoms, however deep those lie. Each is within a sphere whose radius is about 0.4 of its atom's shortest bond, so a change in that bond at the face changes the value by that alone.", "The cut leaves half of one plane on each side, and a face that ends in a whole plane can have very different values.", "The cut breaks 22.8 Al–Al (2.80 to 2.90 Å), 15.2 Eu–Al (3.49 Å) and 3.8 Co–Al (2.26 Å) bonds per nm², for the two new faces together.", "The slab is bare and stoichiometric. A learned potential (PET-OMat) chose its cut and starting positions, from which r²SCAN relaxed it. A reconstruction may have been missed, and no other thickness was tried.", "The remaining notes are on the crystal's structure and ground state.", "r²SCAN puts Eu's filled 4f levels too high, which narrows the gap of a compound of divalent Eu or closes it, and its volume can be 5% too small.", "r²SCAN can choose the wrong magnetic order in a metal."], "caution": "The crystal's structure or ground state is in some doubt; see the notes after the results.", "values": {"surface_energy_J_per_m2": 1.52, "work_function_eV": 4.06, "tensile_surface_stress_averaged_over_directions_N_per_m": 0.7, "outer_atoms_move_out_from_slab_middle_A": {"Al": -0.2}, "moment_within_spheres_of_topmost_atoms_μB": {"Eu": 6.91}, "their_moment_within_spheres_in_the_crystal_μB": {"Eu": 6.92}}, "structure": {"cell": {"a": 7.818, "c": 3.882}, "sites": [["Eu", "1a", 0, 0, 0], ["Co", "2c", "1/3", "2/3", 0], ["Al", "3f", 0.5, 0, 0], ["Al", "6m", 0.2141, 0.4282, 0.5]], "relaxed_in": "r²SCAN", "starting_structure": "a measured one from the Crystallography Open Database", "slab": {"atoms": 36, "thickness_A": 11.7, "surface_cell": {"a": 3.88, "b": 13.54, "gamma": 90.0}}}, "ground_state": {"method": "r²SCAN", "program": "dft", "energy_above_hull_meV_per_atom": 0, "magnetic_order": "ferromagnetic", "kind_of_order_is_decided_in_this_method": false}, "notes_on_the_results": {"notes": ["Another cut of this face gives 1.53 J/m², as the mean of its two sides.", "The remaining notes are on the crystal's structure and ground state.", "The magnetic order is undecided, since the lowest states are too close to rank with confidence."]}, "run_times": {"this_property": ["The learned potential PET-OMat, first guess at the structure, which DFT may not use (12 atoms): 7 s on 4 vCPUs (AMD EPYC).", "The learned potential PET-OMat, screening and relaxations of candidate slabs, 3 runs (at most 96 atoms): from 70 s (1 face) to 3.1 min (9 faces) on 16 vCPUs (AMD EPYC), summing to 5.9 min.", "r²SCAN relaxation in a fixed cell, 5 runs (spin-polarised, cell with vacuum): from 82 s (36 atoms, 25 k-points, 5 steps) to 4.0 min (48 atoms, 30 k-points, 5 steps) on 16 vCPUs (Intel Xeon), summing to 12 min.", "r²SCAN single point, 9 runs (spin-polarised): from 12 s (12 atoms, 833 k-points) to 4.5 min (48 atoms, 56 k-points, cell with vacuum) on 16 vCPUs (Intel Xeon), summing to 19 min.", "Together these used 10 vCPU-hours.", "These runs were for 5 cuts of its faces together."]}}